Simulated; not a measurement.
{"title": "Selective deposition: the packing of a layer of Hacac [acetylacetone (enol)] on amorphous Ta₂O₅ with 4.7 OH per nm²", "series": [{"series": "Selective deposition: a layer of Hacac [acetylacetone (enol)] on each surface", "what_changes": "the surface"}, {"series": "Selective deposition: a layer of each inhibitor on amorphous Ta₂O₅ with 4.7 OH per nm²", "what_changes": "the inhibitor"}], "layer": "a layer of C₅H₇O₂ from Hacac, held by O–Ta bonds, in place of some of the face's OH", "equation": "Hacac + OH* → C₅H₇O₂* + H₂O", "notation": "A star marks what is bound to the surface.", "method": {"slab": "The slab was cut from a glass that the learned potential PET-MAD-S 1.6 quenched from the melt, and that r²SCAN+rVV10 relaxed to zero stress. Its lower part is held, and carries three split water molecules. That potential placed the water, and annealed the slab, and r²SCAN+rVV10 then chose among several forms. For this record DFT relaxed all but the 49 held atoms of the slab's 102 (Ta₂₄H₁₂O₆₆), in a periodic cell of 11.13 by 11.42 Å at 92° (1.27 nm²) that is 32.5 Å high.", "dft": "Plane-wave PAW DFT, with a cutoff of 540 eV (around which the plane waves fade out), the Γ point alone, Gaussian smearing of 0.01 eV and a dipole correction. Each gas is one molecule in a box, at the same cutoff. Structures were converged on r²SCAN+rVV10's own forces, nearly always to 0.04 eV/Å, and to 0.1 unless a doubt says otherwise, by our optimiser, in which a learned potential only chooses the next point. Each energy is then a single point with a search for lower electronic states, magnetic ones included. The values in HSE06-D3(BJ), optB88-vdW, rev-vdW-DF2 and ωB97M-V are such single points on r²SCAN+rVV10's structures, and not those methods' own minima or saddles.", "form": "Its form is the product of a first reaction on the clean face: condensation of its O–H with the face's O–H group. Our rule on r²SCAN+rVV10's rates picked it as the likeliest to last, of the forms that were calculated.", "search": "Molecules were added one at a time, from 405 starts in all, which the potential PET-MAD (PET-MAD-S 1.6, learned from r²SCAN without spin), with D3(BJ) added, relaxed and ranked. In that search each took the lowest site that was left, and the earlier ones kept theirs, though DFT may have preferred other sites at each coverage. The best were also annealed from 450 K with a second learned potential. At each listed coverage DFT took a few steps from the best few of each search, and relaxed the lowest. A lower packing may exist.", "lower_forms": "In r²SCAN+rVV10, the search for a precursor's reactions on this layer found the cell with 3 molecules 0.20 eV lower and the layer with a hole 0.20 eV lower. DFT relaxed each such form, in which molecules or protons have moved. The energies below are the lowest forms', but the structures, their other properties and the run times are the first search's. ωB97M-V wasn't run on all those forms, so some energies lack it."}, "known_errors": ["This method's transition states missed our check against measurements: r²SCAN+rVV10 put 18 of 19, mostly of small molecules on silicon and metals, lower against the gas than experiments do, and was off by 0.38 eV on average (76% of their mean size, or 3.7 decades in a rate at 250 °C), and rev-vdW-DF2 by 0.30 eV (59%). A second check judged r²SCAN+rVV10's mean errors by pass marks that we fixed beforehand. Its measurements are mostly of small molecules, and its desorptions mostly of weakly bound ones, near 200 K. The 55 free-energy barriers to desorption from metals were 22% off, mostly too high, which passes, but is no better than guessing one value for all (rev-vdW-DF2 was 30% off, mostly too low, and misses). Without Au and Ag r²SCAN+rVV10's error is 32%, which would miss. The 31 on bare oxides and graphite were 18% off, which passes (rev-vdW-DF2 was 29% off, and misses). The 20 prefactors of desorption were 1.5 decades off, mostly too high, which only just passes, but is no better than guessing one value for all. The 16 free-energy barriers to a first reaction on metals were 26% off, mostly too low, which misses (rev-vdW-DF2 was 26% off, mostly too low, and misses). The 14 free-energy barriers to a layer's decomposition on metals were 51% off, mostly too high, which misses, and is no better than guessing one value for all (rev-vdW-DF2 was 50% off, and misses). The worst was four times too high, in a perfect layer that left its fragments no free site, and 3 more layers gave no value. The 10 chances that a precursor reacts at a collision were 4.2 decades off, too high in 8, which misses, and is no better than guessing one value for all (rev-vdW-DF2 was 4.0 decades off, too high in 8, and misses). About half of those references are our estimates from the dose that saturates a face, whereas the calculation is for its best site. The 12 chances that H₂ or CH₄ reacts at a collision with a metal were 1.6 decades off, too high in 12, which passes (rev-vdW-DF2 was 1.0 decades off, too high in 10, and passes). The 43 full layers' densities were 27% off, which misses. On metals the outcome was right for 42 of 43 molecules that react on heating, and 18 of 27 that leave whole, which misses. Another 5 of its slowest cases hadn't ended. No rate was checked for a precursor of Mo, Ru or Hf, on a native oxide, or for any precursor on a layer.", "Of 30 random early layers that were searched again, twice as hard and from another seed, 28 (nine on conductors) were compared in r²SCAN+rVV10, as the other two had since been given another form. The full layer's count changed in 10 (36%), by one molecule in seven and by two in three, so its density is rough. At the same coverage the mean energy of adding moved by 0.05 eV on average (4% of its mean size), either way. The first molecule's moved by over 0.1 eV in five, and by 0.69 eV (32%) at most.", "This is one patch of 1.3 nm² of one glass, whose sites differ from each other and from other patches'.", "Every molecule takes one form, that of the first on the clean face, and counts only if it lies about as close to the face as that. Later reactions, such as further bonds to the face or cross-links, are left out, as are the barriers to adding each molecule. The cell holds a whole number of molecules, so the density comes in steps of 0.79 per nm². A real layer has disorder and gaps that so small a cell can't show.", "Energies are electronic ones, extrapolated to no smearing, with no zero-point, thermal or entropy terms and no spin–orbit coupling. They hold for this slab and coverage, and the slab's size wasn't varied for this case.", "These are calculated steps on ideal slabs, and no forecast of whether or where a film grows, even where the methods agree. A rule that we built on such steps called 22 of 50 published cases of selective deposition rightly (44%), where always saying “no selectivity” gets 25.", "The Ta₂O₅ slab isn't in its lowest form. The values here count from the slab as it was prepared, unless they say otherwise."], "coverages": {"about": "An energy of adding is the equation's, for each molecule that was added since the row before, and is negative where that is favourable. Heights are those of each molecule's top atom above the clean face's four highest heavy atoms. The hidden share and the widest opening (a circle's diameter) are of the molecules' van der Waals spheres, seen from straight above. The spacing is the mean distance to the nearest molecule's foot. Charges are Bader's, for each molecule's largest fragment. All but the energies are r²SCAN+rVV10's.", "in_order": [{"molecules": 0, "per_nm2": 0.0, "protons_on_the_face": {"O–H": 6}, "dipole_e_Å": 0.37, "levels_from_the_vacuum_eV": {"highest_filled": -6.64, "lowest_empty": -2.87}}, {"molecules": 1, "per_nm2": 0.8, "energy_of_adding_eV": {"r²SCAN+rVV10": -0.85, "rev-vdW-DF2": -0.75, "optB88-vdW": -0.95, "HSE06-D3(BJ)": -0.87, "ωB97M-V": -0.95}, "bonds_to_the_face": {"O–Ta": {"for_each_molecule": 2.0, "mean_Å": 2.07}}, "heights_Å": [2.4], "spacing_Å": 11.1, "hidden_share": 0.28, "widest_opening_Å": 8.2, "charge_e": -0.59, "protons_on_the_face": {"O–H": 5}, "dipole_e_Å": 0.67, "levels_from_the_vacuum_eV": {"highest_filled": -6.25, "lowest_empty": -2.89}}, {"molecules": 2, "per_nm2": 1.6, "bonds_to_the_face": {"O–Ta": {"for_each_molecule": 2.0, "mean_Å": 2.12}}, "heights_Å": [1.9, 2.9], "spacing_Å": 5.5, "hidden_share": 0.5, "widest_opening_Å": 6.0, "charge_e": -0.64, "protons_on_the_face": {"O–H": 4}, "dipole_e_Å": 0.88, "levels_from_the_vacuum_eV": {"highest_filled": -5.5, "lowest_empty": -2.69}}, {"molecules": 3, "per_nm2": 2.4, "energy_of_adding": "In r²SCAN+rVV10 it's -0.17 eV between the first search's packings, and -0.37 between the lowest forms found. What lowered one of the two cells may lower the other too, so it probably lies between those.", "bonds_to_the_face": {"O–Ta": {"for_each_molecule": 1.7, "mean_Å": 2.1}}, "hydrogen_bonds": {"the face's O–H to its O": {"for_each_molecule": 0.3, "mean_Å": 1.63}}, "heights_Å": [2.0, 4.8], "spacing_Å": 5.6, "hidden_share": 0.65, "widest_opening_Å": 5.3, "charge_e": -0.67, "protons_on_the_face": {"O–H": 3}, "dipole_e_Å": 0.84, "levels_from_the_vacuum_eV": {"highest_filled": -5.42, "lowest_empty": -2.61}}, {"molecules": 4, "is": "the full layer", "bonds_to_the_face": {"O–Ta": {"for_each_molecule": 1.8, "mean_Å": 2.12}}, "hydrogen_bonds": {"the face's O–H to its O": {"for_each_molecule": 0.5, "mean_Å": 1.73}}, "heights_Å": [1.9, 3.4, 3.6, 4.9], "spacing_Å": 5.1, "hidden_share": 0.85, "charge_e": -0.67, "protons_on_the_face": {"O–H": 2}, "dipole_e_Å": 0.88, "levels_from_the_vacuum_eV": {"highest_filled": -5.22, "lowest_empty": -2.57}}, {"molecules": 5, "per_nm2": 3.9, "is": "one more than the full layer", "bonds_to_the_face": {"O–Ta": {"for_each_molecule": 1.6, "mean_Å": 2.1}}, "hydrogen_bonds": {"the face's O–H to its O": {"for_each_molecule": 0.2, "mean_Å": 1.62}}, "heights_Å": [1.9, 3.6, 3.7, 4.7, 4.8], "spacing_Å": 3.6, "hidden_share": 0.95, "widest_opening_Å": 1.3, "charge_e": -0.66, "protons_on_the_face": {"O–H": 1}, "dipole_e_Å": 0.87, "levels_from_the_vacuum_eV": {"highest_filled": -4.94, "lowest_empty": -2.51}}]}, "full_layer": {"criterion": "By our own criterion the layer is full once further molecules would each gain over 1.0 eV less than the first, on average. That is, roughly and within bounds of our own, how much more weakly a molecule could bind and still be taken up and stay at 200 °C.", "count_by_each_method_among_the_listed_coverages": {"r²SCAN+rVV10": 3, "rev-vdW-DF2": 4, "optB88-vdW": 4, "HSE06-D3(BJ)": 3}}, "values": [{"quantity": "the energy of adding the first molecule", "eV": {"r²SCAN+rVV10": -0.85, "rev-vdW-DF2": -0.75, "optB88-vdW": -0.95, "HSE06-D3(BJ)": -0.87, "ωB97M-V": -0.95}, "agreement": "The slab's 5 methods with dispersion agree on the sign, and span 0.20 eV, or 24% of r²SCAN+rVV10's value."}, {"quantity": "the mean energy of adding a molecule, up to the full layer", "eV": {"r²SCAN+rVV10": -0.39, "rev-vdW-DF2": -0.3, "optB88-vdW": -0.53, "HSE06-D3(BJ)": -0.44, "ωB97M-V": -0.52}, "agreement": "The slab's 5 methods with dispersion agree on the sign, and span 0.23 eV, or 59% of r²SCAN+rVV10's value."}], "structure": {"about": "The full layer as r²SCAN+rVV10 relaxed it, in Å, without the hydrogens on carbon. The vacuum lies along +z.", "cell_in_the_plane": [[11.13, 0.0], [-0.44, 11.41]], "molecules": ["C 6.36 5.87 19.48; C 7.44 5.31 18.62; O 7.06 4.62 17.62; C 8.79 5.56 18.91; C 9.82 4.96 18.20; C 11.25 5.23 18.49; O 9.61 4.13 17.23", "C 8.26 8.90 20.12; C 8.21 9.26 18.65; O 7.42 8.71 17.90; C 9.17 10.29 18.28; C 9.22 10.99 17.12; C 10.28 11.97 16.81; O 8.28 10.87 16.18", "C 3.35 5.54 17.53; C 2.94 4.30 16.82; O 2.41 4.42 15.67; C 3.15 3.08 17.51; C 2.97 1.75 17.15; C 3.23 0.69 18.17; O 2.55 1.33 16.01", "C 3.95 8.76 21.54; C 4.05 9.00 20.04; O 5.15 9.33 19.57; C 2.84 8.82 19.29; C 2.73 8.71 17.92; C 1.38 8.75 17.28; O 3.76 8.56 17.14"], "atoms_of_the_face_that_they_are_bonded_to": "Ta 3.43 0.48 14.30; Ta 8.23 10.13 14.16; Ta 8.05 3.75 15.98; Ta 1.78 5.80 14.07; Ta 6.68 0.33 16.08; Ta 4.22 8.54 15.14"}, "notes_on_the_results": {"doubts": ["At 200 °C, with the inhibitor at 100 Pa and what it gives off at 0.1 Pa, this layer's free energy is up to 0.3 eV a cell above that of a layer of 3 molecules, by r²SCAN+rVV10 and a lone molecule's thermal terms. So it would fill only with more of the inhibitor, or less of that gas."]}, "run_times": ["search for a layer's packing with the learned potential PET-MAD and D3(BJ), 6 runs (116 to 186 atoms): 270 to 768 s each on 32 vCPUs (AMD EPYC, Intel Xeon).", "r²SCAN+rVV10 relaxation, with the learned potential PET-MAD choosing the steps, 3 runs (102 to 138 atoms): 29 to 170 s each on 16 vCPUs (AMD EPYC, Intel Xeon).", "r²SCAN+rVV10 single point, with a search for lower electronic states, 8 runs (102 to 162 atoms): 119 to 323 s each on 16 vCPUs (AMD EPYC).", "anneals by molecular dynamics, and relaxations with a learned potential, and not DFT, 5 runs (114 to 162 atoms): 37 to 72 s each on one shared H100.", "r²SCAN+rVV10 start of a relaxation, with the learned potential PET-MAD choosing the steps, 25 runs (114 to 162 atoms): 71 to 234 s each on 16 vCPUs (AMD EPYC, Intel Xeon).", "r²SCAN+rVV10 relaxation of a molecule in the DFT code, with the learned potential PET-MAD choosing the steps, 2 runs (3 to 15 atoms): 27 to 35 s each on 8 vCPUs (AMD EPYC).", "r²SCAN+rVV10 single point of a molecule in the DFT code, with a search for lower electronic states, 2 runs (3 to 15 atoms): 15 to 32 s each on 8 vCPUs (AMD EPYC).", "search for a layer's weakest molecule with the learned potential PET-MAD and D3(BJ) (158 atoms): 49 s on 16 vCPUs (Intel Xeon).", "rev-vdW-DF2 single point, with a search for lower electronic states, 6 runs (102 to 162 atoms): 61 to 94 s each on 16 vCPUs (AMD EPYC).", "optB88-vdW single point, with a search for lower electronic states, 6 runs (102 to 162 atoms): 72 to 92 s each on 16 vCPUs (AMD EPYC).", "HSE06-D3(BJ) single point, with a search for lower electronic states, 6 runs (102 to 162 atoms): 16 to 21 s each on one H200.", "ωB97M-V single point, with a search for lower electronic states, 3 runs (102 to 162 atoms): 50 to 53 s each on one H100.", "ωB97M-V single point, with a search for lower electronic states, 3 runs (126 to 150 atoms): 48 to 53 s each on one H200.", "rev-vdW-DF2 single point of a molecule in the DFT code, with a search for lower electronic states, 2 runs (3 to 15 atoms): 17 to 20 s each on 8 vCPUs (AMD EPYC).", "optB88-vdW single point of a molecule in the DFT code, with a search for lower electronic states, 2 runs (3 to 15 atoms): 15 to 18 s each on 8 vCPUs (AMD EPYC).", "HSE06-D3(BJ) single point of a molecule in the DFT code, with a search for lower electronic states, 2 runs (3 to 15 atoms): 16 to 26 s each on 8 vCPUs (AMD EPYC).", "ωB97M-V single point of a molecule in the DFT code, with a search for lower electronic states, 2 runs (3 to 15 atoms): 51 to 61 s each on 8 vCPUs (AMD EPYC)."]}